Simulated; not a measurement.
{"formula": "ThMoB4", "space_group": "Cmmm", "property": "magnetic ground state among collinear orders", "method": {"name": "r²SCAN", "program": "dft", "known_error": "On metals with no moment on V to Ni or in an f shell in our tests, it told rightly whether a magnet has a net moment or is an antiferromagnet in 4 of 7, gave moments to 7 of 18 that have no magnetic order, and made weak magnets' moments several times too large. Its competing phases and elements may have used one too. Put on one zero, their energies agreed within 0.13 meV per atom in nine of ten, but about one magnetic run in fifty ended in another state."}, "notes": ["The moments are spins alone, and a site's is that within a sphere whose radius is about 0.4 of its atom's shortest bond.", "The values with spin–orbit coupling rest on a further run, with no atom moved and the spins started along c. All the others leave it out.", "The polarisation is averaged over about 0.1 eV."], "caution": "Some of these results are doubtful; see the notes after them.", "values": {"magnetic_order": "ferromagnetic", "kind_of_order_is_decided_in_this_method": false, "net_moment_μB_per_formula_unit": 0.33, "magnetisation_T": 0.056, "site_moments_μB": {"Mo": 0.21}, "spin_polarisation_at_fermi_level_percent": 16, "with_spin_orbit": {"sizes_of_spin_moments_μB": {"Mo": 0.22}, "net_spin_moment_μB_per_formula_unit": 0.37}, "without_it_on_the_same_k_points": {"sizes_of_spin_moments_μB": {"Mo": 0.23}, "net_spin_moment_μB_per_formula_unit": 0.37}, "list_of_orders": [{"order": "spins opposed in all of the Mo–Mo pairs at 4.93 Å", "energy_meV_per_magnetic_atom": -0.6}, {"order": "parallel spins", "energy_meV_per_magnetic_atom": 0}, {"order": "no moments", "energy_meV_per_magnetic_atom": 9.1}]}, "structure": {"cell": {"a": 7.496, "b": 9.621, "c": 3.79}, "sites": [["Th", "4i", 0, 0.1981, 0], ["Mo", "4g", 0.3291, 0, 0], ["B", "4h", 0.1299, 0, 0.5], ["B", "4j", 0, 0.4103, 0.5], ["B", "8q", 0.2206, 0.3442, 0.5]], "relaxed_in": "r²SCAN", "starting_structure": "a measured one from the Crystallography Open Database"}, "ground_state": {"method": "r²SCAN", "program": "dft", "energy_above_hull_meV_per_atom": 0}, "notes_on_the_results": {"notes": ["By their coarse meshes of k-points, the list's energies can be several meV off.", "The magnetic order is undecided, since the lowest states are too close to rank with confidence. One of them has opposed spins and no net moment, and the values are for another. DFT often gives a metal weak moments that the real one lacks, so this one's may not be real.", "This is the lowest state found from eight collinear starts. The list's distances and energies, per Mo, are from rougher runs with fewer k-points, on the structure relaxed from parallel spins. With the full k-points, and relaxed only where that promised a gain, the best other state lies 0.3 meV per Mo higher."]}}